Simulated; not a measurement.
{"stack_from_the_bottom_up": "RuAl(110) | about 10 Å of melt-quenched TaN | RuAl(110)", "subject": "The electrical resistance and the adhesion of a thin melt-quenched film between two conductors, as at the floor of a via in a chip's wiring.", "series": ["Conductors on both sides of about 10 Å of melt-quenched TaN (what changes is the conductor)", "Films of melt-quenched TaN between two crystals of RuAl(110) (what changes is the film's thickness)", "Liners between two crystals of RuAl(110) (what changes is the liner, which is one sheet, a film of about 1 nm, or a few such films)"], "method": {"structure": "Plane-wave PAW r²SCAN in our DFT code, at 0 K, with a smooth cutoff centred on 510 eV and no spin–orbit coupling. The slab has 182 atoms and 76 Å², with vacuum beyond it and a dipole correction. Its crystals share one plane lattice, at which each bulk was relaxed along the normal. Each lead's outer planes keep that bulk's spacing, and the upper ones move as one block. The rest was relaxed with 12 k-points in the plane and 0.2 eV of Gaussian smearing, without spin.", "search": "The film's atoms were placed at random and heated to 5250 K between frozen leads, at a chosen density, on the learned potential PET-MAD-XS. It was cooled at once or within up to 7 ps (with every mass set to 40 u), and then briefly warmed to 700 K with the leads and its thickness free. Of 45 such quenches, PET-MAD picked the lowest that kept both leads whole and were nowhere much ordered, or else the least ordered. r²SCAN relaxed 3, which can order one further, and its lowest is given. So they're small samples of a very fast quench, chosen against order, and neither the film's lowest form nor a deposited film.", "resistance": "Landauer transmission at zero bias between two semi-infinite perfect crystals, from plane-wave PAW DFT in our DFT code, in r²SCAN, PBEsol and LAK (the meta-GGA of Lebeda, Aschebrock and Kümmel), all on one structure. The junction's potential comes from a slab of 302 atoms, with about 15 Å or more of each crystal, k-points that span 38 Å or more, a Gaussian smearing of 0.1 eV and no search for lower electronic states. Each crystal's potential comes from a bulk run of its own. The plane waves fade out smoothly around 510 eV in r²SCAN, 480 eV in PBEsol and 570 eV in LAK. The conductance per area, G, is averaged over the electrons' energies at 300 K, with the atoms at rest, and is summed over 74 inequivalent k-points in r²SCAN, on a fixed mesh of 12×12. With G₁ and G₂ the perfect crystals' ballistic conductances, the specific resistance is 1/G − (1/G₁ + 1/G₂)/2, a formula that takes the arriving electrons' directions to be randomised. 1 fΩ m² is 10⁻¹⁵ Ω m².", "adhesion": "The stack is parted at the weakest rigid cut that was found, which may run through the film, along one of its faces or just inside a lead. The rigid work of separation leaves each half's atoms as they were. The potentials ranked 62 partings, and r²SCAN their best 3. The relaxed work is the same cut's, and is lowered by any energy that the quenched film frees by rearranging, so that cut or another may relax to much less. The whole film is also parted rigidly from each lead, which strips off any of its light atoms that have bonded to that lead, and can leave one with no neighbour. Each half keeps the stack's plane lattice, and for the relaxed work was shaken and relaxed by r²SCAN, with no search for reconstructions. The energies are single points with 22 k-points and 0.15 eV of smearing, extrapolated to none, each with a search for lower electronic states, which tries other magnetic orders in r²SCAN only. PBEsol and RPBE use r²SCAN's structures, scaled evenly to their own mean volume of the two leads."}, "checks_and_errors": {"resistance": "This method missed its lab check. On sharp joins of 27 pairs of elemental metals, the main method differed from the resistances measured in cold, mostly sputtered multilayers by a factor of 1.8 on average, with 16 too high, and several off by over threefold. A magnet counted by a quarter of the sum of its two spins' resistances. Without the 4 pairs that mix most in those samples the mean factor was 1.6. Where two pairs' measurements differ by over 75%, it ordered them rightly 83% of the time. Through a layer of h-BN it was many orders of magnitude under the one measurement, whose transferred sheet may not have been in clean contact. We found no usable measurement for a conducting liner, a residue or a compound's join. As a second code, SIESTA with TBtrans repeated 88 of our smaller junctions in PBEsol, on the same structures and by the same formula. Of those, 53 had a liner or residue, and 81 were drawn at random. It gave no result on 2 more. It hadn't finished 2 more. Our DFT code's whole resistance differed from SIESTA's by a median 1.9%, and by at most 17%.", "adhesion": "Works of adhesion missed our lab check, on 12 similar pairs, nearly all with Cu. Clean cells at 0 K differed from the measurements, most of which were made hot, by 99% of their size on average (10 too high).", "our_tests_of_these_stacks": "In 12 stacks without a quenched film, longer leads with refined k-points moved the resistance by under 4%, but by 9% through graphene, and in eight denser k-points moved the work by under 1%. The other samples show how much the arrangement matters. No wider repeat or slower quench was tried.", "limits": "Each sample is one small periodic patch, whose atoms are at rest. Semilocal functionals can make an oxide or a nitride conduct too well."}, "layers_in_r²SCAN": {"lower RuAl": {"crystal": "CsCl type", "surface_cells": 6, "principal_strains_in_the_plane_percent": [0.0, 0.0], "strain_along_the_normal_percent": 0.0}, "TaN": {"atoms": {"Ta": 31, "N": 31}, "atoms_per_nm2": 82.1, "range_of_their_heights_A": 8.42}, "upper RuAl": {"crystal": "CsCl type", "surface_cells": 6, "principal_strains_in_the_plane_percent": [0.0, 0.0], "strain_along_the_normal_percent": 0.0, "least_angle_between_its_closest_rows_and_those_of_the_crystal_below_deg": 0}}, "resistance": {"by_method": {"r²SCAN": {"specific_resistance_fOhm_m2": 5.95, "conductance_per_fOhm_m2": 0.1495, "perfect_crystal's_ballistic_conductance_per_fOhm_m2": 1.36, "percent_of_channels_reflected": 89.0, "change_in_the_resistance_on_every_other_k_point_percent": -0.6}, "PBEsol": {"specific_resistance_fOhm_m2": 5.34, "conductance_per_fOhm_m2": 0.1647, "perfect_crystal's_ballistic_conductance_per_fOhm_m2": 1.36, "percent_of_channels_reflected": 87.9, "change_in_the_resistance_on_every_other_k_point_percent": -0.8}, "LAK": {"specific_resistance_fOhm_m2": 6.42, "conductance_per_fOhm_m2": 0.1397, "perfect_crystal's_ballistic_conductance_per_fOhm_m2": 1.36, "percent_of_channels_reflected": 89.7, "change_in_the_resistance_on_every_other_k_point_percent": -0.1}}, "range_across_methods_as_percent_of_their_mean": 18.3, "what_it_adds_to_a_via_of_10_by_10_nm_in_r²SCAN_ohm": 59.5}, "adhesion": {"the weakest cut": {"rigid_work_of_separation_J_m2": {"r²SCAN": 4.2, "PBEsol": 4.36, "RPBE": 3.51}, "relaxed_work_of_separation_J_m2": {"r²SCAN": 4.01, "PBEsol": 4.19, "RPBE": 3.34}, "where": "The cut leaves the film whole, and tears 6 Al + 6 Ru from the lower lead.", "work_functions_of_the_relaxed_faces_in_r²SCAN_eV": {"lower half": 4.78, "upper half": 4.48}}, "lower RuAl | TaN": {"rigid_work_of_parting_the_whole_film_from_that_lead_J_m2": {"r²SCAN": 5.02, "PBEsol": 5.16, "RPBE": 4.34}}, "TaN | upper RuAl": {"rigid_work_of_parting_the_whole_film_from_that_lead_J_m2": {"r²SCAN": 4.66, "PBEsol": 4.87, "RPBE": 4.0}}}, "other_samples": [{"r²SCAN_energy_over_the_given_form_J_m2": 0.16, "r²SCAN_specific_resistance_fOhm_m2": 6.89, "r²SCAN_rigid_work_of_separation_J_m2": 3.93, "r²SCAN_relaxed_work_of_separation_J_m2": 2.57, "notes": ["The film is disordered, apart from any layering.", "The cut parts the whole film cleanly from the lower lead.", "As the halves relaxed, 6 of the film's 62 atoms moved by over 0.5 Å, and the furthest went 1.4 Å."]}, {"r²SCAN_energy_over_the_given_form_J_m2": 0.297, "r²SCAN_specific_resistance_fOhm_m2": 5.51, "r²SCAN_rigid_work_of_separation_J_m2": 3.86, "r²SCAN_relaxed_work_of_separation_J_m2": 2.93, "notes": ["The film is disordered, apart from any layering.", "The cut parts the whole film cleanly from the upper lead.", "As the halves relaxed, 2 of the film's 62 atoms moved by over 0.5 Å, and the furthest went 0.7 Å."]}], "with_copper_for_comparison": {"Cu(111) | about 10 Å of melt-quenched TaN | Cu(111)": {"specific_resistance_fOhm_m2": {"r²SCAN": 3.24, "PBEsol": 3.06, "LAK": 3.36}, "rigid_work_of_separation_J_m2": {"r²SCAN": 2.69, "PBEsol": 2.88, "RPBE": 2.06}, "notes": ["The cut parts the whole film cleanly from the upper lead."]}}, "bonds_and_charges_in_r²SCAN": {"TaN": {"its_atoms": {"N": {"atoms": 31, "mean_bader_charge_e": -1.66, "mean_hirshfeld_moment_muB": 0.0}, "Ta": {"atoms": 31, "mean_bader_charge_e": 1.8, "mean_hirshfeld_moment_muB": 0.0}}, "their_neighbours": {"N-N": {"shortest_A": 2.43}, "N-Al": {"shortest_A": 2.74}, "N-Ru": {"shortest_A": 2.1, "within_2.59_A": {"for_each_atom": 0.1, "mean_A": 2.11}}, "N-Ta": {"shortest_A": 1.96, "within_2.59_A": {"for_each_atom": 4.6, "mean_A": 2.17}}, "Ta-N": {"shortest_A": 1.96, "within_2.59_A": {"for_each_atom": 4.6, "mean_A": 2.17}}, "Ta-Al": {"shortest_A": 2.7, "within_3.19_A": {"for_each_atom": 0.6, "mean_A": 2.97}}, "Ta-Ru": {"shortest_A": 2.37, "within_3.48_A": {"for_each_atom": 0.9, "mean_A": 2.81}}, "Ta-Ta": {"shortest_A": 2.72, "within_3.48_A": {"for_each_atom": 7.4, "mean_A": 3.14}}}, "the_leads'_atoms_that_it_touches_beyond_that_range": {"Al": {"atoms": 12, "mean_bader_charge_e": 1.88, "mean_hirshfeld_moment_muB": 0.0}, "Ru": {"atoms": 12, "mean_bader_charge_e": -1.95, "mean_hirshfeld_moment_muB": 0.0}}}, "the leads' deeper relaxed planes": {"lower RuAl": {"Al": {"atoms": 12, "mean_bader_charge_e": 2.09, "mean_hirshfeld_moment_muB": 0.0}, "Ru": {"atoms": 12, "mean_bader_charge_e": -2.22, "mean_hirshfeld_moment_muB": -0.01}}, "upper RuAl": {"Ru": {"atoms": 12, "mean_bader_charge_e": -2.26, "mean_hirshfeld_moment_muB": -0.01}, "Al": {"atoms": 12, "mean_bader_charge_e": 2.1, "mean_hirshfeld_moment_muB": 0.0}}}, "net_bader_charge_e_per_nm2": {"lower RuAl": -3.4, "TaN": 5.6, "upper RuAl": -2.2}}, "notes": ["The film is disordered, apart from any layering: in its most ordered slice of 16 heavy atoms, the strongest Bragg peak off the normal has 0.81 of a lattice's amplitude, against 0.69 for random places.", "Of its 31 N atoms, the lower lead bonds to none and the upper to 2.", "As the halves relaxed, none of the film's 62 atoms moved by over 0.5 Å, and the furthest went 0.2 Å.", "r²SCAN found moments of up to 0.4 μB in the stack, 0.3 μB in the lower half, 0.4 μB in the upper half, 0.4 μB in the rigid lower half and 0.4 μB in the rigid upper half, counting the slab's far faces. The other methods' single points lost them, so those moments may be an artefact of r²SCAN."], "structure": {"about": "The relaxed slab. Its first 24 atoms and its next 24 are perfect crystal, which the lower and the upper lead continue.", "cell_A": [[8.9491, 0.0, 0.0], [2.983, 8.4373, 0.0], [0.0, 0.0, 43.0]], "atoms_A": [["Al", 4.475, 2.109, 8.609], ["Al", 4.475, 6.328, 8.609], ["Al", 1.492, 2.109, 8.609], ["Al", 10.441, 6.328, 8.609], ["Al", 7.458, 2.109, 8.609], ["Al", 7.458, 6.328, 8.609], ["Ru", 2.983, 0.0, 8.609], ["Ru", 2.983, 4.219, 8.609], ["Ru", 0.0, 0.0, 8.609], ["Ru", 8.949, 4.219, 8.609], ["Ru", 5.966, 0.0, 8.609], ["Ru", 5.966, 4.219, 8.609], ["Al", 4.475, 0.0, 6.5], ["Al", 4.475, 4.219, 6.5], ["Al", 1.492, 0.0, 6.5], ["Al", 1.492, 4.219, 6.5], ["Al", 7.458, 0.0, 6.5], ["Al", 7.458, 4.219, 6.5], ["Ru", 5.966, 6.328, 6.5], ["Ru", 2.983, 2.109, 6.5], ["Ru", 2.983, 6.328, 6.5], ["Ru", 8.949, 2.109, 6.5], ["Ru", 8.949, 6.328, 6.5], ["Ru", 5.966, 2.109, 6.5], ["Ru", 9.379, 4.389, 33.751], ["Ru", 6.396, 0.17, 33.751], ["Ru", 6.396, 4.389, 33.751], ["Ru", 3.412, 0.17, 33.751], ["Ru", 3.412, 4.389, 33.751], ["Ru", 0.429, 0.17, 33.751], ["Al", 10.87, 6.498, 33.751], ["Al", 7.887, 2.28, 33.751], ["Al", 7.887, 6.498, 33.751], ["Al", 4.904, 2.28, 33.751], ["Al", 4.904, 6.498, 33.751], ["Al", 1.921, 2.28, 33.751], ["Ru", 9.379, 6.498, 35.86], ["Ru", 6.396, 2.28, 35.86], ["Ru", 6.395, 6.498, 35.86], ["Ru", 3.412, 2.28, 35.86], ["Ru", 3.412, 6.498, 35.86], ["Ru", 9.379, 2.28, 35.86], ["Al", 7.887, 0.17, 35.86], ["Al", 7.887, 4.389, 35.86], ["Al", 4.904, 0.17, 35.86], ["Al", 4.904, 4.389, 35.86], ["Al", 1.921, 0.17, 35.86], ["Al", 1.921, 4.389, 35.86], ["Al", 4.405, 8.422, 14.89], ["Al", 1.575, 4.141, 14.752], ["Al", 7.484, 0.061, 14.907], ["Al", 7.424, 4.263, 14.922], ["Al", 4.546, 0.012, 14.904], ["Al", 4.459, 4.216, 14.908], ["Ru", 2.899, 6.288, 14.809], ["Ru", 9.001, 2.186, 15.08], ["Ru", 8.995, 6.363, 14.825], ["Ru", 5.974, 2.12, 15.273], ["Ru", 5.92, 6.385, 15.115], ["Ru", 2.983, 2.021, 15.247], ["Al", 4.506, 6.333, 12.8], ["Al", 1.506, 2.106, 12.838], ["Al", 10.416, 6.322, 12.688], ["Al", 7.46, 2.122, 12.893], ["Al", 7.414, 6.33, 12.81], ["Al", 4.48, 2.09, 12.899], ["Ru", 3.024, 4.169, 12.783], ["Ru", 8.947, 0.028, 12.822], ["Ru", 8.929, 4.219, 12.805], ["Ru", 5.974, 0.049, 12.815], ["Ru", 5.961, 4.182, 12.862], ["Ru", 2.99, 0.005, 12.862], ["Al", 4.496, 4.213, 10.694], ["Al", 1.503, 0.004, 10.718], ["Al", 1.484, 4.219, 10.701], ["Al", 7.466, -0.003, 10.7], ["Al", 7.448, 4.215, 10.709], ["Al", 4.459, 0.005, 10.714], ["Ru", 2.991, 2.112, 10.719], ["Ru", 2.999, 6.32, 10.7], ["Ru", 8.945, 2.109, 10.718], ["Ru", 8.926, 6.341, 10.691], ["Ru", 5.968, 2.103, 10.727], ["Ru", 5.966, 6.323, 10.708], ["Ru", 3.427, 6.576, 27.114], ["Ru", 9.308, 2.284, 27.389], ["Ru", 9.401, 6.526, 27.141], ["Ru", 6.449, 2.259, 27.241], ["Ru", 6.351, 6.57, 27.184], ["Ru", 3.429, 2.275, 27.473], ["Al", 1.941, 0.198, 27.546], ["Al", 1.899, 4.379, 27.526], ["Al", 7.892, 0.127, 27.706], ["Al", 7.864, 4.461, 27.483], ["Al", 4.936, 0.168, 27.538], ["Al", 4.944, 4.405, 27.473], ["Ru", 0.453, 0.148, 29.586], ["Ru", 9.367, 4.407, 29.512], ["Ru", 6.375, 0.138, 29.593], ["Ru", 6.395, 4.392, 29.521], ["Ru", 3.417, 0.171, 29.557], ["Ru", 3.429, 4.399, 29.51], ["Al", 1.88, 2.292, 29.575], ["Al", 10.88, 6.477, 29.483], ["Al", 7.87, 2.276, 29.584], ["Al", 7.871, 6.49, 29.44], ["Al", 4.959, 2.281, 29.573], ["Al", 4.892, 6.495, 29.479], ["Ru", 9.373, 2.285, 31.661], ["Ru", 9.376, 6.494, 31.627], ["Ru", 6.398, 2.28, 31.669], ["Ru", 6.396, 6.497, 31.623], ["Ru", 3.415, 2.29, 31.648], ["Ru", 3.413, 6.49, 31.639], ["Al", 1.919, 4.391, 31.638], ["Al", 7.89, 0.167, 31.676], ["Al", 7.889, 4.397, 31.648], ["Al", 4.894, 0.171, 31.68], ["Al", 4.906, 4.391, 31.651], ["Al", 1.931, 0.175, 31.676], ["N", 8.556, 5.05, 20.483], ["N", 4.911, 1.27, 21.475], ["Ta", 4.667, 6.794, 21.712], ["N", 10.601, 6.724, 17.786], ["Ta", 7.55, 6.908, 20.227], ["N", 7.871, 3.274, 22.03], ["Ta", 3.101, 1.614, 20.206], ["N", 7.126, 3.266, 19.084], ["N", 2.372, 1.872, 22.168], ["N", 2.127, 3.825, 20.412], ["Ta", 7.507, 6.924, 24.979], ["N", 5.99, 8.008, 20.901], ["Ta", 3.525, 6.238, 17.092], ["Ta", 10.506, 7.541, 21.884], ["N", 9.757, 3.64, 23.977], ["N", 4.403, 0.472, 18.639], ["N", 7.434, 5.067, 24.194], ["Ta", 10.317, 5.695, 19.554], ["Ta", 8.759, 5.097, 22.611], ["Ta", 1.391, 1.796, 17.419], ["N", 4.671, 2.848, 19.579], ["Ta", 5.328, 5.098, 23.994], ["N", 9.502, 6.673, 25.049], ["Ta", 9.18, 5.224, 16.962], ["Ta", 3.687, 0.354, 22.83], ["N", 9.578, 7.674, 19.937], ["N", 8.432, 7.109, 22.243], ["N", 5.82, 7.116, 23.61], ["Ta", 4.233, 7.953, 24.815], ["Ta", 7.631, 2.463, 17.266], ["Ta", 2.789, 3.878, 22.48], ["Ta", 11.584, 8.415, 19.078], ["N", 4.317, 4.418, 17.638], ["N", 3.446, 3.5, 24.353], ["N", 7.812, 6.387, 18.023], ["Ta", 9.034, 2.932, 20.039], ["Ta", 4.807, 2.21, 25.268], ["N", 3.094, 6.67, 20.349], ["Ta", 7.148, 0.202, 25.111], ["N", 4.176, 8.11, 17.626], ["Ta", 6.463, 1.76, 22.607], ["Ta", 9.036, 8.12, 17.475], ["N", 5.173, 0.48, 24.282], ["Ta", 6.515, 4.262, 20.729], ["Ta", 1.879, 2.466, 25.383], ["Ta", 6.166, 7.674, 17.244], ["N", 8.988, 1.277, 24.921], ["N", 10.793, 5.671, 22.729], ["N", 3.891, 5.981, 25.134], ["N", 9.631, 3.649, 18.163], ["N", 4.601, 4.672, 21.886], ["N", 8.006, 1.094, 20.922], ["N", 3.469, 8.053, 22.772], ["Ta", 6.291, 4.917, 17.64], ["Ta", 7.818, 3.079, 24.908], ["Ta", 2.024, 5.365, 24.919], ["Ta", 6.102, 1.429, 19.745], ["N", 1.259, 1.295, 19.507], ["N", 5.961, 3.158, 23.889], ["Ta", 3.882, 4.671, 19.669], ["Ta", 9.302, 1.643, 22.829], ["Ta", 4.36, 2.337, 17.385]]}, "run_times": ["r²SCAN relaxation of a bulk crystal, in our DFT code (2 atoms): 8 s on 16 vCPUs (AMD EPYC).", "r²SCAN relaxation of the bulk crystals on their common plane lattice, in our DFT code (2 atoms): 16 s on 16 vCPUs (AMD EPYC).", "melting and quenching of the film with the learned potentials PET-MAD-XS and PET-MAD (182 atoms): 1,094 s on 16 vCPUs (Intel Xeon).", "r²SCAN relaxation of the stack, in our DFT code, 3 runs (182 atoms): 43 to 99 s each on one H200.", "r²SCAN single point, in our DFT code, 17 runs (48 to 182 atoms): 46 to 319 s each on one H200.", "search for the weakest rigid cut with the learned potentials PET-MAD-XS and PET-MAD, 3 runs (182 atoms): 87 to 120 s each on 16 vCPUs (AMD EPYC, Intel Xeon).", "r²SCAN relaxation of one of the parted halves, in our DFT code, 5 runs (48 to 60 atoms): 57 to 433 s each on 16 vCPUs (AMD EPYC).", "r²SCAN single point, in our DFT code, 7 runs (48 to 60 atoms): 734 to 1,340 s each on 16 vCPUs (AMD EPYC).", "PBEsol relaxation of a bulk crystal, in our DFT code (2 atoms): 12 s on 16 vCPUs (AMD EPYC).", "PBEsol single point, in our DFT code, 4 runs (48 to 60 atoms): 149 to 326 s each on 16 vCPUs (AMD EPYC, Intel Xeon).", "RPBE relaxation of a bulk crystal, in our DFT code (2 atoms): 10 s on 16 vCPUs (AMD EPYC).", "RPBE single point, in our DFT code, 4 runs (48 to 60 atoms): 167 to 637 s each on 16 vCPUs (AMD EPYC, Intel Xeon 6975P-C).", "r²SCAN relaxation of one of the parted halves, in our DFT code, 3 runs (122 to 134 atoms): 323 to 555 s each on 32 vCPUs (AMD EPYC).", "r²SCAN single point, in our DFT code, 5 runs (122 to 134 atoms): 2,766 to 18,488 s each on 32 vCPUs (AMD EPYC, Intel Xeon).", "PBEsol single point, in our DFT code, 5 runs (122 to 182 atoms): 32 to 56 s each on one H100.", "RPBE single point, in our DFT code, 4 runs (122 to 182 atoms): 35 to 66 s each on one H100.", "PBEsol single point, in our DFT code, in which at least one calculation stopped for want of memory: 376 s on 32 vCPUs (AMD EPYC).", "RPBE single point, in our DFT code (134 atoms): 1,324 s on 32 vCPUs (Intel Xeon).", "r²SCAN transmission in our DFT code, 3 runs (302 atoms): 128 to 137 s each on one H200.", "PBEsol transmission in our DFT code (302 atoms): 119 s on one H200.", "LAK transmission in our DFT code (302 atoms): 158 s on one H200."]}